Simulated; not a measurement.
{"formula": "ZrTi2Ga2", "space_group": "P4/mbm", "property": "orbital make-up of the electronic states", "method": {"name": "r²SCAN, with Löwdin's projections of the states", "program": "our DFT code", "known_error": "In our tests on 61 crystals, our DFT code and VASP agreed within 0.05 eV on a centre and 1 point on a share nine times in ten, but another choice of orbitals often changes a share by 10 to 60% of itself, and typically moves a centre by 0.1 eV, or by 0.3 for an early metal's d and 0.7 for a metal's p."}, "notes": ["Our DFT code projects the states on free atoms' orbitals, made orthogonal by Löwdin's method, and our own script averages over energy, so counts and shares are approximate.", "A shell's centre is the mean energy of the middle 80% of its filled states, over all its element's atoms, and its marks are the means around their 10% and 90% points. Its count includes its share of the bonds, so a formally empty shell has one too.", "Energies are from the Fermi level, and states are counted down to −17 eV. A shell may have gaps between its marks, so its centre is a mean and needn't be a level. Weight in a distant band can pull a mark far out, and the centre too.", "Densities of states are of both spins, and are converged to about 5%, except beside narrow peaks and in dips. Those at the Fermi level are averaged over about 0.1 eV, so beside a steep edge they take in its tail.", "The rest of the states lies in shells that aren't named, such as most elements' outer s, or in no orbital, as between the atoms. Most metals' empty p shells aren't projected on, so their neighbours' counts and shares take in part of that weight.", "The remaining notes are on the crystal's structure and ground state.", "r²SCAN can give a metal moments that are too large, or that the real one lacks, and can choose the wrong order."], "structure": {"cell": {"a": 7.316, "c": 3.263}, "sites": [["Zr", "2a", 0, 0, 0], ["Ti", "4h", 0.1765, 0.6765, 0.5], ["Ga", "4g", 0.3778, 0.8778, 0]], "relaxed_in": "r²SCAN", "starting_structure": "a calculated one from the Alexandria database"}, "values": {"filled_shells": {"Zr 4d": {"electrons_per_atom": 3.1, "centre_eV": -1.39, "lower_mark_eV": -4.1, "upper_mark_eV": -0.3}, "Ti 3d": {"electrons_per_atom": 2.9, "centre_eV": -1.25, "lower_mark_eV": -3.9, "upper_mark_eV": -0.2}, "Ga 4s": {"electrons_per_atom": 1.1, "centre_eV": -6.69, "lower_mark_eV": -8.8, "upper_mark_eV": -3.4}, "Ga 4p": {"electrons_per_atom": 2.5, "centre_eV": -2.54, "lower_mark_eV": -6.1, "upper_mark_eV": -0.8}}, "states_at_the_fermi_level_per_eV_per_atom": 0.78, "mean_states_per_eV_per_atom_in_ranges_from_the_fermi_level": {"−1.5 to 0 eV": 0.98, "−0.3 to 0 eV": 0.83, "0 to 0.3 eV": 0.7, "0 to 1.5 eV": 0.69}, "shares_at_the_fermi_level_percent": {"Ti 3d": 58, "Zr 4d": 23, "Ga 4p": 10, "the rest": 10}, "states_at_the_fermi_level_per_eV_per_atom_of_its_element": {"Zr 4d": 0.89, "Ti 3d": 1.12, "Ga 4s": 0.008, "Ga 4p": 0.19}}, "ground_state": {"method": "r²SCAN", "program": "our DFT code", "energy_above_hull_meV_per_atom": 81, "magnetic_order": "antiferromagnetic"}, "notes_on_the_results": {"notes": ["Within 1.5 eV of the Fermi level the density of states, per eV and atom and averaged over about 0.1 eV, is highest (1.21) at −0.90 eV. It stays above half of that from −2.48 to +0.28 eV, which reaches beyond those 1.5 eV. Within 1.5 eV of the Fermi level it is lowest (0.58) at +0.40 eV."]}, "run_times": {"this_property": ["Our DFT code, r²SCAN single point with density of states (20 atoms, 150 k-points, 810-point k-mesh for the density of states, spin-polarised): 81 s on 16 vCPUs (Intel Xeon)."]}}